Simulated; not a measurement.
{"formula": "Y2Ir5ZnB2", "space_group": "P4/mbm", "property": "relaxed structure and formation energy", "method": {"name": "r²SCAN", "program": "our DFT code", "known_error": "On alloys and other crystals with few anions or none in our tests, it missed measured formation enthalpies by 0.05 eV per atom and volumes by 1.5% on average. Its competing phases and elements may have used any of our builds. Put on one zero, their energies agreed within 0.13 meV per atom in nine of ten, but about one magnetic run in fifty ended in another state."}, "notes": ["A learned potential took the relaxation's first steps, and DFT finished it. No distortion of lower symmetry was looked for, except any that an order of spins or orbitals brings, so the crystal may be unstable against one.", "The values with spin–orbit coupling rest on a further run, with no atom moved. All the others leave it out. In our tests on six compounds, our DFT code and VASP differed by 0.01 eV per atom on average in the coupling's effect on the formation energy.", "The hull is built from a list of measured and predicted phases of these elements, in the same method. Most of those were relaxed by a learned potential and then loosely by DFT, which in a few left the potential's cell as it was.", "In our tests the cohesive energies of 22 transition metals missed by 0.4 eV per atom on average, and a compound carries its elements' errors in proportion.", "The states at the Fermi level are averaged over about 0.1 eV.", "A label such as Ir1 counts that element's sites, in the structure's order.", "Our list of phases has no other structure of this formula, so none was compared."], "values": {"formation_energy_eV_per_atom": -0.73, "energy_above_hull_meV_per_atom": 32, "cohesive_energy_eV_per_atom": 6.5, "band_gap_eV": 0.0, "states_at_fermi_level_per_eV_per_atom": 0.35, "unenhanced_sommerfeld_coefficient_mJ_per_K2_per_mol_of_atoms": 0.82, "density_g_per_cm3": 14.25, "volume_Å3_per_atom": 14.29, "magnetic_order": "none", "formation_energy_with_spin_orbit_eV_per_atom": -0.708, "band_gap_with_spin_orbit_eV": 0.0, "states_at_fermi_level_with_spin_orbit_per_eV_per_atom": 0.38, "dimensions_of_bonding": 3, "is_polar": false, "nearest_neighbours_Å": {"Ir–B": 2.23, "Ir–Zn": 2.7, "Y–B": 2.7}, "neighbours": {"Y": "3 B (1 at 2.70 and 2 at 2.93 Å), 10 Ir (2 at 2.87, 4 at 2.92 and 4 at 2.98 Å) and 2 Y at 3.11 Å", "Ir1": "4 B at 2.28 Å, 6 Ir (4 at 2.76 and 2 at 3.11 Å) and 4 Y at 2.87 Å", "Ir2": "2 B at 2.23 Å (89° apart), 2 Zn at 2.70 Å, 6 Ir at 2.76 to 3.13 Å and 4 Y (2 at 2.92 and 2 at 2.98 Å)", "Zn": "8 Ir at 2.70 Å and 2 Zn at 3.11 Å", "B": "6 Ir (4 at 2.23 and 2 at 2.28 Å) and 3 Y (1 at 2.70 and 2 at 2.93 Å)"}, "shortest_distances_of_other_pairs_Å": {"Y–Zn": 3.53}, "lowest_mixture_of_other_formulas": [{"formula": "Y2Ir5B4", "space_group": "Fmmm", "share_of_atoms": 0.489, "formation_energy_eV_per_atom": -0.825, "structure_is_from": "OQMD"}, {"formula": "YIr2", "space_group": "Fd-3m", "share_of_atoms": 0.267, "formation_energy_eV_per_atom": -0.872, "structure_is_from": "the Materials Project"}, {"formula": "Ir4Zn9", "space_group": "I4/mmm", "share_of_atoms": 0.144, "formation_energy_eV_per_atom": -0.305, "structure_is_from": "our own calculations"}, {"formula": "Y2Ir5B2", "space_group": "R-3m", "share_of_atoms": 0.1, "formation_energy_eV_per_atom": -0.815, "structure_is_by_analogy": true}], "energy_above_that_mixture_meV_per_atom": 32}, "structure": {"cell": {"a": 9.589, "c": 3.108}, "sites": [["Y", "4g", 0.1778, 0.6778, 0], ["Ir", "2c", 0, 0.5, 0.5], ["Ir", "8j", 0.0675, 0.2203, 0.5], ["Zn", "2a", 0, 0, 0], ["B", "4g", 0.3768, 0.8768, 0]], "relaxed_in": "r²SCAN", "before_relaxation": {"source": "a calculated one from the Alexandria database", "space_group": "P4/mbm", "cell": {"a": 9.659, "c": 3.133}, "sites": [["Y", "4g", 0.1778, 0.6778, 0], ["Ir", "2c", 0, 0.5, 0.5], ["Ir", "8j", 0.0674, 0.2203, 0.5], ["Zn", "2a", 0, 0, 0], ["B", "4g", 0.3774, 0.8774, 0]]}}, "notes_on_the_results": {"notes": ["The formation energy is relative to hcp Y (ferromagnetic in r²SCAN, unlike the real metal; the moments lower that metal by about 40 meV per Y atom), fcc Ir, hcp Zn and α-rhombohedral B.", "No lower state came from starting with parallel or opposed spins."]}, "run_times": {"relaxation_and_ground_state": ["The learned potential PET-MAD, first guess at the structure, which DFT may not use (20 atoms): 15 s on 4 vCPUs (AMD EPYC).", "Our DFT code, r²SCAN single point, 6 runs (20 atoms): from 16 s (108 k-points, light settings) to 36 s (108 k-points, spin-polarised, light settings) on 4 vCPUs (Intel Xeon), summing to 2.7 min.", "Our DFT code, r²SCAN single point, 5 runs: from 19 s (20 atoms, 324 k-points) to 62 s (40 atoms, 56 k-points, spin-polarised, light settings) on 16 vCPUs (Intel Xeon), summing to 2.8 min.", "Our DFT code, r²SCAN relaxation, 2 runs (20 atoms, 5 steps): 13 s (126 k-points) and 21 s (324 k-points) on 16 vCPUs (Intel Xeon).", "Our DFT code, r²SCAN single point with band energies (20 atoms, 144 k-points, bands at 108 k-points): 18 s on 16 vCPUs (Intel Xeon).", "Our DFT code, r²SCAN single point with density of states (20 atoms, 90 k-points, 720-point k-mesh for the density of states): 15 s on 16 vCPUs (Intel Xeon).", "Our DFT code, r²SCAN+SOC single point with density of states (20 atoms, 90 k-points, 720-point k-mesh for the density of states): 60 s on 16 vCPUs (Intel Xeon).", "Together these used 91 vCPU-minutes."]}}